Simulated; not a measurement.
{"formula": "GdH2", "space_group": "Fm-3m", "property": "relaxed structure and formation energy", "method": {"name": "r²SCAN", "program": "dft", "known_error": "On compounds other than oxides and halides in our tests, it missed measured formation enthalpies by 0.06 eV per atom and volumes by 1.6% on average. Its competing phases and elements may have used any of our builds. Put on one zero, their energies agreed within 0.13 meV per atom in nine of ten, but about one magnetic run in fifty ended in another state."}, "notes": ["A learned potential took the relaxation's first steps, and DFT finished it. No distortion of lower symmetry was looked for, except any that an order of spins or orbitals brings, so the crystal may be unstable against one.", "The hull is built from a list of measured and predicted phases of these elements, in the same method. Most of those were relaxed by a learned potential and then loosely by DFT, which in a few left the potential's cell as it was.", "The states at the Fermi level are averaged over about 0.1 eV.", "The formation energy leaves out zero-point energy, which matters with so much hydrogen.", "The formation energy is relative to ferromagnetic hcp Gd and H₂ molecules.", "Our list of phases has no other structure of this formula, so none was compared.", "r²SCAN can choose the wrong magnetic order in a metal."], "caution": "Some of these results are doubtful; see the notes after them.", "values": {"formation_energy_eV_per_atom": -0.742, "energy_above_hull_meV_per_atom": 0, "cohesive_energy_eV_per_atom": 3.64, "band_gap_eV": 0.0, "states_at_fermi_level_per_eV_per_atom": 0.23, "unenhanced_sommerfeld_coefficient_mJ_per_K2_per_mol_of_atoms": 0.55, "density_g_per_cm3": 7.15, "volume_Å3_per_atom": 12.32, "magnetic_order": "antiferromagnetic", "kind_of_order_is_decided_in_this_method": true, "net_moment_μB_per_formula_unit": 0.0, "dimensions_of_bonding": 3, "is_polar": false, "nearest_neighbours_Å": {"Gd–H": 2.29}, "neighbours": {"Gd": "8 H at 2.29 Å and 12 Gd at 3.74 Å [GdH₈ cube]", "H": "4 Gd at 2.29 Å"}, "lowest_mixture_of_other_formulas": [{"formula": "Gd10H21", "space_group": "P-1", "share_of_atoms": 0.984, "formation_energy_eV_per_atom": -0.731, "structure_is_by_analogy": true}, {"formula": "Gd", "share_of_atoms": 0.016}], "energy_above_that_mixture_meV_per_atom": -22}, "measured": ["Measured at an unlisted temperature: a = 5.303 Å (Wyckoff, Crystal Structures, volume 1, 1963; COD 9009015). The relaxed volume is 0.8% smaller.", "The measured magnetic order is antiferromagnetic, at low temperature (quoted by Tereshina et al., Scientific Reports, 2016).", "The measured Néel temperature is 21 K (quoted by Lyle and Walsh, Journal of the Chemical Society, Dalton Transactions, 1978).", "A real order can be non-collinear, or repeat over a longer distance than any of the few arrangements that are calculated.", "Measured: density 7.08 g/cm³.", "Measured: formation enthalpy -196.2 kJ/mol, or -0.6778 eV/atom (single crystal, 298 K).", "Measured: formation enthalpy -196.2 kJ/mol (single crystal, 298 K).", "Measured: formation enthalpy -0.6779 eV/atom.", "Measured: volume 12.43 Å³/atom (diffraction)."], "structure": {"cell": {"a": 5.288}, "sites": [["Gd", "4a", 0, 0, 0], ["H", "8c", 0.25, 0.25, 0.25]], "relaxed_in": "r²SCAN", "before_relaxation": {"source": "a measured one from the Crystallography Open Database", "space_group": "Fm-3m", "cell": {"a": 5.303}, "sites": [["Gd", "4a", 0, 0, 0], ["H", "8c", 0.25, 0.25, 0.25]]}}, "notes_on_the_results": {"notes": ["Through its 8 H, Gd shares edges with 12 Gd.", "The relaxed crystal is itself among the listed phases, one from the Materials Project, and the Materials Project or the COD lists a sample in its space group.", "In its magnetic order, a distortion strains the crystal by up to 0.3%, which is averaged out in the structure that is given.", "Its electrons could fill whole bands, but these overlap the next by at least 1.70 eV."]}, "run_times": {"relaxation_and_ground_state": ["r²SCAN single point, 8 runs (spin-polarised): from 4 s (3 atoms, 12×12×12 k-mesh, light settings) to 11 s (12 atoms, 432 k-points, light settings) on 4 vCPUs (AMD EPYC), summing to 55 s.", "r²SCAN single point (6 atoms, 2,916 k-points, spin-polarised): 5 s on 16 vCPUs (AMD EPYC).", "r²SCAN relaxation (3 atoms, 1,024 k-points, spin-polarised, 4 steps): 6 s on 4 vCPUs (AMD EPYC).", "r²SCAN relaxation, 2 runs (spin-polarised, 5 steps): 6 s (3 atoms, 18×18×18 k-mesh) and 14 s (6 atoms, 2,916 k-points) on 16 vCPUs (AMD EPYC).", "r²SCAN single point with band energies (6 atoms, 2,916 k-points, bands at 300 k-points, spin-polarised): 8 s on 16 vCPUs (AMD EPYC).", "Together these used 13 vCPU-minutes."]}}